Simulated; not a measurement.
{"formula": "AgCrS2", "space_group": "P6_3/mmc", "property": "electric field gradients and quadrupole couplings", "method": {"name": "r²SCAN", "program": "dft", "known_error": "In our tests on 74 crystals, none a known magnet or with a U, 83 quadrupole couplings lay typically 10% from the measured ones, but small ones can be far off, and in four salts with nearly degenerate d orbitals Fe's Mössbauer splittings were mostly 1.6 to 3 times too large."}, "notes": ["The gradients are for atoms at rest. Vzz is the tensor's principal value of largest size. A coupling is the size of eQVzz/h, for the isotope's tabulated quadrupole moment Q (Stone, IAEA, INDC(NDS)-0833, 2021).", "The gradients are those of the magnetic state, whose order, uneven filling of the orbitals or slight distortion can give a site a gradient or an asymmetry that the structure's symmetry forbids. Where it makes a site's atoms differ, the largest is given. An NQR line leaves out the hyperfine field of that order, which would split it.", "The remaining notes are on the crystal's structure and ground state.", "r²SCAN can choose the wrong magnetic order, or give one to a crystal that really has none."], "caution": "The crystal's structure or ground state is in some doubt; see the notes after the results.", "values": {"sites": {"Ag": {"Vzz_1e21_V_per_m2": -21.1, "asymmetry": 0.0}, "Cr": {"Vzz_1e21_V_per_m2": 1.23, "asymmetry": 0.0, "isotope": "53Cr", "quadrupole_coupling_size_MHz": 4.47, "highest_NQR_line_MHz": 2.24}, "S": {"Vzz_1e21_V_per_m2": 4.17, "asymmetry": 0.0, "Vzz_axis": "along c (towards a neighbouring Ag)", "isotope": "33S", "quadrupole_coupling_size_MHz": 7.01, "highest_NQR_line_MHz": 3.5}}}, "structure": {"cell": {"a": 3.527, "c": 14.537}, "sites": [["Ag", "2c", "1/3", "2/3", 0.25], ["Cr", "2a", 0, 0, 0], ["S", "4f", "1/3", "2/3", 0.0875]], "relaxed_in": "r²SCAN", "starting_structure": "a calculated one from the Alexandria database"}, "ground_state": {"method": "r²SCAN", "program": "dft", "energy_above_hull_meV_per_atom": 0, "magnetic_order": "antiferromagnetic"}, "notes_on_the_results": {"notes": ["By Löwdin's projections, S's p orbital along the axis of Vzz holds 1.55 electrons, and the two across it 1.61 each on average. These counts move charge from anions to cations, so they compare only between sites with like neighbours, and to about 0.03 electron. In our tests an imbalance of under 0.2 electron followed the gradient poorly.", "The remaining notes are on the crystal's structure and ground state.", "Without a U, the gap in r²SCAN of a compound with moments on an open d shell can be several times too narrow."]}, "run_times": {"this_property": ["r²SCAN single point with electric field gradients (8 atoms, 432 k-points, spin-polarised): 33 s on 4 vCPUs (AMD EPYC).", "r²SCAN single point (8 atoms, 432 k-points, spin-polarised): 39 s on 4 vCPUs (AMD EPYC).", "Together these used 4.8 vCPU-minutes."]}}